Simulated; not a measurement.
{"formula": "Cs2Se2O5", "space_group": "Cm", "property": "effective masses", "method": {"name": "r²SCAN+rVV10 without spin–orbit coupling or phonons, as the bare bands' conductivity masses, averaged over each edge's carriers at 300 K", "program": "The DFT code and BoltzTraP2 26.3.1", "known_error": "We have no test on bands as narrow as its holes', whose masses depend strongly on the functional, and whose real carriers often hop as small polarons, while in our tests the electrons' masses of 12 semiconductors were 8% off HSE06's."}, "notes": ["A carrier's mass is the harmonic mean over directions.", "The distance to the next band is the least at one k-point, among the states within 0.1 eV of the edge.", "Coordinates of k are in the reciprocal axes of the conventional cell.", "The remaining notes are on the crystal's structure and ground state.", "The gap in r²SCAN+rVV10 is typically 20 to 30% too narrow, by our tests."], "values": {"electron_mass_mₑ": 2.5, "electron_masses_by_direction_mₑ": {"at 19° from [101]": 1.2, "at 17° from [10−1]": 3.1, "along b": 41}, "electron_density_of_states_mass_mₑ": 3.9, "effective_density_of_conduction_states_at_300_K_per_cm3": 1.9e+20, "conduction_bottom_at": "Γ", "distance_to_the_next_conduction_band_eV": 0.7, "hole_mass_mₑ": 5.9, "hole_masses_by_direction_mₑ": {"along c": 2.7, "along b": 13, "normal to the bc plane": 18}, "hole_density_of_states_mass_mₑ": 5.6, "effective_density_of_valence_states_at_300_K_per_cm3": 3.3e+20, "valence_top_at": "zone-boundary point k = (0, 1, 0.5)", "distance_to_the_next_valence_band_eV": 0.16}, "structure": {"cell": {"a": 7.783, "b": 11.993, "c": 4.027, "beta": 94.38}, "sites": [["Cs", "4b", 0, 0.2376, 0], ["Se", "2a", 0.2549, 0, 0.3573], ["Se", "2a", 0.6654, 0, 0.5602], ["O", "2a", 0.4769, 0, 0.2379], ["O", "4b", 0.2556, 0.113, 0.5975], ["O", "4b", 0.2658, 0.3883, 0.4272]], "relaxed_in": "r²SCAN+rVV10", "starting_structure": "a calculated one from the Alexandria database"}, "ground_state": {"method": "r²SCAN+rVV10", "program": "dft", "energy_above_hull_meV_per_atom": 28, "magnetic_order": "none"}, "notes_on_the_results": {"notes": ["The remaining notes are on the crystal's structure and ground state.", "The crystal's relaxation began in space group P1 with 9 atoms in the primitive cell, and ended within 0.03 Å of the higher symmetry of space group Cm.", "The crystal lies 28 meV per atom above another structure of this formula, one built by analogy with a form of Cs₂Te₂O₅, in space group Pbca."]}, "run_times": {"this_property": ["r²SCAN+rVV10 single point with band energies, 5 runs (9 atoms, 54 k-points): from 9 s (bands at 152 k-points) to 14 s (bands at 320 k-points) on 16 vCPUs (Intel Xeon), summing to 63 s.", "BoltzTraP2, band interpolation and Boltzmann transport (9 atoms, 3 bands, 654 irreducible k-points): 12 s on 4 vCPUs (Intel Xeon).", "Together these used 18 vCPU-minutes."]}}